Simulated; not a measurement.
{"formula": "Cs3AgF5", "space_group": "P4/mbm", "property": "refractive index and optical absorption", "method": {"name": "r²SCAN by independent particles, moved to HSE06's gap, without excitons, local fields, phonons or spin–orbit coupling", "program": "dft", "known_error": "We have no test on magnets, and in our tests on 54 other crystals with direct gaps over 1.2 eV, it missed the refractive index measured below the gap by 3% on average."}, "notes": ["In a magnet one shift for all transitions is crude, and those within an ion's own shell, which colour many such crystals, are missing.", "The onsets share the error of HSE06's gap. We have no test on such magnets, and in our tests on 44 magnetic insulators of 3d metals HSE06 missed the measured gap by 0.7 eV on average.", "The remaining notes are on the crystal's structure and ground state.", "r²SCAN can choose the wrong magnetic order, or give one to a crystal that really has none."], "caution": "The crystal's structure or ground state is in some doubt; see the notes after the results.", "structure": {"cell": {"a": 7.82, "c": 6.872}, "sites": [["Cs", "2a", 0, 0, 0], ["Cs", "4h", 0.1732, 0.6732, 0.5], ["Ag", "2d", 0, 0.5, 0], ["F", "2b", 0, 0, 0.5], ["F", "8k", 0.3644, 0.8644, 0.2056]], "relaxed_in": "r²SCAN", "starting_structure": "a calculated one from the Alexandria database"}, "values": {"refractive_index_at_long_wavelengths": 1.57, "electronic_permittivity": 2.45, "refractive_index_at_589_nm": 1.59, "refractive_index_at_589_nm_by_polarisation": {"across c": 1.58, "along c": 1.61}, "birefringence_at_long_wavelengths": 0.025, "birefringence_at_589_nm": 0.031, "abbe_number": 38, "onset_of_direct_absorption_at_1_per_μm_eV": 4.24, "onset_above_band_gap_eV": 1.26, "onset_of_direct_absorption_at_10_per_μm_eV": 4.97, "direct_absorption_at_589_nm_per_μm": 0, "efficiency_of_an_ideal_solar_cell_0.5_μm_thick_by_direct_absorption_percent": 0.2}, "ground_state": {"method": "r²SCAN", "program": "dft", "energy_above_hull_meV_per_atom": 41, "magnetic_order": "ferromagnetic", "kind_of_order_is_decided_in_this_method": false}, "notes_on_the_results": {"notes": ["Every transition is moved up by 1.54 eV, which makes the least direct gap 3.22 eV, as in HSE06. The band gap in HSE06 is 2.97 eV, and without a phonon or the flip of a spin nothing is absorbed between the two.", "The transition across r²SCAN's least direct gap, at Γ, is forbidden or nearly so: its Kane energy 2|p|²/m is under 0.01 eV. The first transition at that point whose mean Kane energy is 1 eV or more lies 2.41 eV higher.", "Direct absorption that is under 1 per μm, but can still matter in a thick piece, begins at the least direct gap of 3.22 eV.", "The polarisations' onsets lie close together: their spread, from where one reaches 1 per μm to where all do, is 0.01 eV.", "Up to 10 eV, the mean ε₂, smoothed by 0.1 eV, has peaks of 1.1 at 5.3 eV, 3.2 at 5.9 eV and 1.9 at 9.7 eV.", "Sunlight (AM1.5G) offers 2.0 mA/cm² above the band gap of 2.97 eV, of which a film 500 nm thick on a mirror, with no reflection at its front, absorbs 0.1 by direct transitions. With only the radiative loss of a perfect absorber with that gap, a film's efficiency would be 0.2%.", "The remaining notes are on the crystal's structure and ground state.", "The magnetic order is undecided, since the lowest states are too close to rank with confidence.", "Without a U, the gap in r²SCAN of a compound with moments on an open d shell can be several times too narrow."]}, "run_times": {"this_property": ["HSE06 single point with band energies (18 atoms, 3×3×3 k-mesh, bands at 7 k-points, spin-polarised): 68 s on 16 vCPUs (Intel Xeon).", "r²SCAN single point with independent-particle optics (18 atoms, 96 k-points, 48-point k-mesh for the optics, 160 bands, k·p interpolation between the k-points, spin-polarised): 76 s on 16 vCPUs (Intel Xeon).", "r²SCAN single point with independent-particle optics (18 atoms, 96 k-points, 1 k-point for the optics, 31 empty bands, spin-polarised): 48 s on 16 vCPUs (Intel Xeon).", "Together these used 51 vCPU-minutes."]}}